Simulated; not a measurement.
{"formula": "AgPN2", "space_group": "I-42d", "property": "spin–orbit splittings at the band edges", "method": {"name": "r²SCAN with spin–orbit coupling", "program": "dft", "known_error": "In our tests on 11 semiconductors with no atom heavier than tellurium, r²SCAN's split-off energies were typically 5% under the measured ones (in Carrier and Wei, arXiv:cond-mat/0403409), while its gaps are usually too narrow, and its spin splittings have had only one test against measurement (Sakano et al., arXiv:1205.3005)."}, "notes": ["The bands, and so the gap, were made self-consistent with spin–orbit coupling, with no atom moved.", "Coordinates of k are in the reciprocal axes of the conventional cell.", "The remaining notes are on the crystal's structure and ground state.", "The gap in r²SCAN is typically 20 to 30% too narrow, by our tests."], "structure": {"cell": {"a": 4.868, "c": 7.447}, "sites": [["Ag", "4a", 0, 0, 0], ["P", "4b", 0, 0, 0.5], ["N", "8d", 0.3785, 0.25, 0.125]], "relaxed_in": "r²SCAN", "starting_structure": "a calculated one from the Alexandria database"}, "values": {"r²SCAN_gap_without_the_coupling_eV": 2.36, "r²SCAN_gap_with_the_coupling_eV": 2.29, "valence_top_at": "near k = (0.39, 0.39, 0)", "conduction_bottom_at": "Γ", "valence_spin_splitting_meV": 110, "conduction_spin_splitting_meV": 0, "conduction_spin_splitting_coefficient_α_eV_Å": "under 0.05"}, "ground_state": {"method": "r²SCAN", "program": "dft", "energy_above_hull_meV_per_atom": 114, "magnetic_order": "none"}, "notes_on_the_results": {"notes": ["Without the coupling, neither edge is a threefold level that lies clear of the other bands, so no split-off energy is given.", "Spins at the valence edge: the band's two branches lie 112 meV apart. The edge is a valley away from the k-points at which time reversal makes them meet, so it has no linear coefficient. Of such points the band comes nearest to the edge at the zone-boundary point k = (0.5, 0, 0.5), 141 meV lower, near which its branches part by 2αk, with α of 0.13 eV Å along [1 0 −3], 0.08 along [0 1 0], and next to nothing at right angles to both.", "Spins at the conduction edge: the band's two branches lie within 1 meV of each other. Near Γ they have no splitting that is linear in k, or one with a coefficient under 0.05 eV Å."]}, "run_times": {"this_property": ["r²SCAN+SOC single point with band energies (8 atoms, 5×5×5 k-mesh, with a search for the band edges over many further k-points): 9 s on 16 vCPUs (AMD EPYC)."]}}